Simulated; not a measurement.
{"formula": "Cr4PuSe8", "space_group": "R-3m", "property": "band gap", "method": {"name": "HSE06, without phonons or spin–orbit coupling", "program": "dft"}, "notes": ["HSE06 exaggerates a metal's splitting of the spins, and can make a half-metal of one that really has no such gap, or no moments.", "The calculation keeps the crystal's symmetry, so it could miss a gap that needs orbitals or charges to order, or atoms to pair.", "The remaining notes are on the crystal's structure and ground state.", "A partly filled 5f shell has several states in r²SCAN, and a calculation can end in one that is up to 0.1 eV per atom above the lowest, with another gap and another ranking of the magnetic orders.", "r²SCAN puts the filled 5f levels of plutonium too high and the empty ones too low, which can close a gap, and then makes its magnetic order unreliable.", "Without a U, r²SCAN can turn an insulating sulfide or selenide with moments into a metal, as r²SCAN did GaV₄S₈ in our tests, though most such metals had no gap in HSE06 either.", "r²SCAN can give a metal moments that are too large, or that the real one lacks, and can choose the wrong order."], "caution": "Some of these results are doubtful; see the notes after them.", "structure": {"cell": {"a": 7.375, "c": 19.138}, "sites": [["Cr", "3a", 0, 0, 0], ["Cr", "9e", 0.5, 0, 0], ["Pu", "3b", 0, 0, 0.5], ["Se", "6c", 0, 0, 0.2607], ["Se", "18h", 0.1633, 0.8367, 0.0726]], "relaxed_in": "r²SCAN", "starting_structure": "a calculated one from the Alexandria database"}, "values": {"band_gap_eV": 0.0, "gap_of_one_spin_eV": 2.11}, "ground_state": {"method": "r²SCAN", "program": "dft", "energy_above_hull_meV_per_atom": 37, "band_gap_eV": 0.0, "band_gap_with_spin_orbit_eV": 0.0, "magnetic_order": "ferromagnetic", "kind_of_order_is_decided_in_this_method": false}, "notes_on_the_results": {"notes": ["It is a half-metal in HSE06: the minority spin has a gap of 2.11 eV, with the Fermi level about 0.2 eV above the gap's lower edge.", "HSE06's state is the lower of two that were found with the d or f orbitals filled differently, by 32 meV per atom.", "In r²SCAN it is a half-metal too.", "The remaining notes are on the crystal's structure and ground state.", "The search of magnetic orders also led to another form, with space group R-3m and 23.48 Å³ per atom, which is 5 meV per atom lower, and which the energy above the hull doesn't count.", "The ground state's moments on plutonium are the spins alone, without the orbital moments that spin–orbit coupling brings. The real moments on plutonium, and their order, may be quite different, or they may vanish.", "The magnetic order is undecided, since the lowest states are too close to rank with confidence."], "on_the_method": {"known_error": "In our tests HSE06 and r²SCAN disagreed on which magnets are half-metals, as on Co₂MnSi and Co₂FeSi, and we have no test of one spin's gap against measurement."}}, "run_times": {"this_property": ["HSE06 single point with band energies (13 atoms, 4×4×4 k-mesh, bands at 5 k-points, spin-polarised): 14 min on 16 vCPUs (Intel Xeon).", "HSE06 single point with band energies (13 atoms, 4×4×4 k-mesh, bands at 5 k-points, spin-polarised): 9.7 min on 32 vCPUs (Intel Xeon).", "PBEsol+U single point, 8 runs (13 atoms, 2×2×2 k-mesh, spin-polarised): 28 s to 5.4 min each on 4 vCPUs (Intel Xeon), summing to 16 min.", "PBEsol+U search for the lowest filling of the orbitals (13 atoms, 2×2×2 k-mesh, spin-polarised, light settings): 7.2 min on 4 vCPUs (Intel Xeon).", "Together these used 10 vCPU-hours."]}}